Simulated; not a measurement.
{"formula": "SrMgP3O2N5", "space_group": "P2_1/c", "property": "point defect", "of": {"defect": "O on N's site", "site": ["N", "4e", 0.3243, 0.0239, 0.6971]}, "method": {"name": "r²SCAN supercell at one k-point, searched from several starting structures in PBEsol, relaxed in VASP, given its energies by single points in our DFT code, corrected for its size, and set against HSE06's band edges", "program": "VASP 6.6.1 for the supercells' structures, with our DFT code for their energies, our DFT code for the band edges and the permittivity, and pydefect 0.10.1 for the correction", "known_error": "This sort of defect wasn't checked systematically, but donors' levels deeper than 0.1 eV were 0.4 eV from measured ones on average, and anion vacancies' 0.6 eV; formation energies were 0.5 eV off for Schottky and Frenkel pairs, nearly all in halides, and a like calculation of neutral oxygen vacancies was 0.8 eV off. All those tests but the oxygen vacancies' had VASP's energies for the supercells, and not our DFT code's. The cells weren't relaxed again in our DFT code, which would usually change the energies only slightly. A capture's relaxation and emission peak are more sensitive to that."}, "notes": ["The remaining notes are on the crystal's structure and ground state.", "The gap in r²SCAN is typically 20 to 30% too narrow, by our tests."], "caution": "Some of these results are doubtful; see the notes after them.", "values": {"host_band_gap_eV": 5.62, "stable_charges": [1, -1], "transition_levels": [{"charges": "+1/-1", "above_valence_band_eV": 3.21, "below_conduction_band_eV": 2.4}], "formation_energy_with_fermi_level_at_valence_band_top_eV": {"+1": -1.43, "0": 2.16, "-1": 4.99}, "formation_energy_with_fermi_level_in_mid_gap_eV": 1.37, "growth_for_these_energies": {"favours_the_defect": "most", "chemical_potentials_from_elements_at_0_K_eV": {"O": -3.75, "N": -1.03}, "in_equilibrium_with": ["N₂ gas at 1000 K and 1 bar", "elemental P", "solid Sr₃(PO₄)₂ from the Materials Project", "solid Mg₃(PO₄)₂ from the Materials Project"]}, "opposite_growth": {"chemical_potentials_from_elements_at_0_K_eV": {"O": -4.14, "N": -1.03}, "in_equilibrium_with": ["N₂ gas at 1000 K and 1 bar", "solid SrP₂N₄ from the Materials Project", "solid Mg₄P₆ON₁₂ (structure by analogy)", "solid MgO from the Materials Project"], "adds_to_formation_energy_eV": 0.39}, "capture_of_a_carrier": {"charge_before": -1, "captures": "hole", "zero_phonon_line_eV": 2.83, "relaxation_energy_eV": null, "mean_phonon_energy_meV": null, "huang_rhys_factor": null, "classical_barrier_to_nonradiative_capture_eV": null, "emission_peak_if_radiative_eV": null, "emission_width_at_300_K_eV": null}}, "structure": {"cell": {"a": 6.942, "b": 6.622, "c": 13.954, "beta": 118.42}, "sites": [["Sr", "4e", 0.0188, 0.2457, 0.3935], ["Mg", "4e", 0.4797, 0.0065, 0.115], ["P", "4e", 0.2242, 0.2406, 0.7102], ["P", "4e", 0.2408, 0.7245, 0.9116], ["P", "4e", 0.4366, 0.5172, 0.1195], ["O", "4e", 0.2125, 0.0917, 0.1298], ["O", "4e", 0.2788, 0.55, 0.4502], ["N", "4e", 0.0142, 0.6997, 0.7992], ["N", "4e", 0.2295, 0.5822, 0.0029], ["N", "4e", 0.3243, 0.0239, 0.6971], ["N", "4e", 0.3911, 0.2046, 0.3381], ["N", "4e", 0.4478, 0.6889, 0.8898]], "relaxed_in": "r²SCAN", "starting_structure": "a calculated one from the Materials Project"}, "ground_state": {"method": "r²SCAN", "program": "our DFT code", "energy_above_hull_meV_per_atom": 0, "magnetic_order": "none"}, "notes_on_the_results": {"notes": ["Charges from +1 to −1 were calculated, in a supercell of 96 atoms whose images lie 9.6 Å apart. There, at one mean-value k-point, away from Γ, VASP relaxed 14 defect structures with PBEsol, and then, with r²SCAN, the best at each charge that the defect held. A relaxation stops, often at its first step in the second functional, once it is predicted to gain under 4 meV more in the first or 8 meV in the second, and that gain is counted. One that runs out of steps may have up to 50 meV left. The size correction (after Kumagai and Oba) uses a static permittivity of 9.3 to 10.6 by axis. Of three sites it is on the one that is lowest at a charge of +1, by 0.04 and 0.04 eV in PBEsol. Its other charges were started only there, and on another site its levels may differ. Of the five sites that N has, only three were calculated.", "Aligned by the mean electrostatic potential, HSE06's valence-band top lies 0.65 eV below r²SCAN's, and its conduction-band bottom 0.20 eV above r²SCAN's, whose gap is 4.77 eV with the supercell's settings. Unless it is said below, a deep level stays put while those edges move, so its depth changes by that edge's shift.", "The formation energies and levels are from single points in our DFT code with r²SCAN, at the same k-point, on the structures that VASP relaxed: the perfect cell's and the defect's at charges of +1, 0 and −1. The elements' energies are our DFT code's too, as the chemical potentials are. The structures, the spins, the orbitals that decide which states count and the relaxation that follows a capture are VASP's. So are r²SCAN's own gap and band edges above, and the energy by which the perfect crystal traps a carrier, which therefore compares only roughly with the energies here.", "The level (+1/−1) takes more than one electron at once (negative U), and there the charge 0 lies 0.38 eV higher.", "At a charge of +1, it has 2 P at 1.66 Å, where N had 2 P at 1.64 Å and 1 Mg at 2.32 Å (of which 1 Mg is now 2.61 Å away). At a charge of −1, it has 1 P at 1.53 Å and 1 Mg at 2.06 Å, where N had 2 P at 1.64 Å and 1 Mg at 2.32 Å (of which 1 P is now 3.02 Å away), and lies 0.4 Å off the site, and one P atom has moved 0.9 Å away from the defect's site.", "At a charge of −1 the defect can capture a hole from the valence-band top, which frees 2.83 eV. The energy that the atoms then give to phonons is too sensitive to the small forces that were left on the initial structure, so it isn't given, and nor is what follows from it. Any error in HSE06's gap passes into these energies. This capture is at the level (0/−1), 2.83 eV above the valence-band top and 2.79 eV below the conduction-band bottom. That isn't among the levels above, since the state at a charge of 0 misses being stable by 0.38 eV where it comes nearest. In that state, with one unpaired electron and 61% of the atoms' spin on one P and one O, it has 1 P at 1.53 Å and 1 Mg at 2.09 Å, where N had 2 P at 1.64 Å and 1 Mg at 2.32 Å (of which 1 P is now 2.85 Å away), and lies 0.4 Å off the site, and one P atom has moved 0.8 Å away from the defect's site. The hole is taken from its band's edge, though by this method it first traps itself in this crystal, by 0.43 eV, which would lower the zero-phonon line by as much.", "N₂ and O₂ are taken as no richer than at 1000 K and 1 bar, and all else is at 0 K. With the Fermi level less than 1.43 eV above the valence-band top, or less than 0.62 eV below the conduction-band bottom, its energy is below zero, so it would form until it had pushed the Fermi level back.", "Only the nearest neighbours are listed, so longer bonds may be left out. HSE06 often makes so wide a gap too narrow, by a few tenths of an eV or, in the widest, by over 2 eV, so levels may lie further from one edge or both than is given, and one just inside the true gap may be missed. The edges' error also passes into the formation energies of charged states, and of those with a shallow or localised carrier."]}, "run_times": {"this_property": ["Our DFT code, r²SCAN single point (48 atoms, 18 k-points): 12 s on 16 vCPUs (Intel Xeon).", "Our DFT code, HSE06 single point with band energies (48 atoms, 8 k-points, bands at 1 k-point): 92 s on 16 vCPUs (AMD EPYC).", "Our DFT code, r²SCAN single point with band energies (48 atoms, 36 k-points, bands at 4 k-points): 18 s on 16 vCPUs (Intel Xeon).", "Our DFT code, r²SCAN DFPT Γ-point phonons, permittivity and Born charges with their ground state (48 atoms, 18 k-points, further k-points of its own for the field's response): 2.3 min on 16 vCPUs (AMD EPYC).", "pydefect, finite-size charge corrections, 14 runs: 1 to 3 s each on 4 vCPUs (AMD EPYC), summing to 29 s.", "Our DFT code, r²SCAN single point, 4 runs (96 atoms, 1 k-point): from 25 s to 45 s (spin-polarised) on 4 vCPUs (Intel Xeon), summing to 2.1 min.", "Its runs, timed or not, include those on the perfect crystal, and any on an element, but not those behind its hull of competing phases."]}}